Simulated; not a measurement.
{"property": "adsorption energy", "adsorbate": "RuO4", "adsorbate_name": "ruthenium tetroxide", "adsorbate_formula": "O4Ru", "surface": "bare Pt(111)", "series": ["Adsorption of RuO4 on the close-packed faces of bare metals, changing the metal"], "definition": "The energy of the slab with one adsorbate, less those of the relaxed clean slab and the free adsorbate, so that a negative one means binding. It has no zero-point, thermal or spin–orbit term.", "method": "Plane-wave PAW DFT, with a dipole correction and Gaussian smearing of 0.2 eV, extrapolated to none. r²SCAN+rVV10 relaxed the slabs at a cutoff of 570 eV with a Γ-centred 3×3 mesh. rev-vdW-DF2 and vdW-DF2 each relaxed the lowest structure and its references again, with no search of its own (so a looser form may be lower in it) and with the slab scaled to its own lattice, at 510 eV (570 for vdW-DF2). The free adsorbate is in a box, at Γ with 0.01 eV of smearing. The DFT code's cutoffs are the middle of a smooth edge, and its single points have its search for lower electronic states. The slab's runs have no spin, and that with the adsorbate was tested for a magnetic state.", "slab": "The slab was cut from the bulk crystal, with 4 atomic layers. The lowest 2 are held at the bulk's places. Its cell has 64 Pt, and one adsorbate on one side, which is 0.94 per nm².", "search": "The learned potential PET-MAD with D3 and another learned potential proposed poses from 208 starts and 48 further moves. DFT took a few steps in 7 trials, and went on to relax 4. The search was for the whole molecule, and didn't look for its reactions, whose products may lie much lower. Starts were put in contact, so a barrier may lie between the gas and a structure here.", "known_errors": "Against 16 measured energies of NH₃ and small organic molecules on Cu, Ag, Au and Pt, r²SCAN+rVV10 failed our check. It missed them by 0.22 eV on average (31% of their mean), always binding too strongly, and changes between like cases by 0.22 eV (42%). The other methods' errors in the energies were 11% in rev-vdW-DF2, 34% in vdW-DF2 and 55% in RPBE (4 cases). None of those adsorbates had Ru. Against the RPA on its own structures, on Cu, Ru, Mo and TiN, r²SCAN+rVV10 bound molecules more strongly by 0.42 eV on average (44%, in 38 cases), and atoms and radicals by 0.45 eV (12%, in 17). rev-vdW-DF2 did so by 21% and 13%. In 70 random cases, two searches that were at least as thorough as this one differed by over 0.05 eV in five (by up to 1.2 eV, or about 50%), and in a sixth only one of them found a minimum with the molecule whole. So a lower structure is missed in a few per cent or more. In 25 cases, 1.3 to 2 times the area moved the energy by 0.02 eV on average (1%), and 0.19 at most. On ten metallic faces two more held layers moved CO's and O's energies by 0.06 eV on average (2%), and by 0.13 at most.", "notes": ["The energies here count from the unsheared slab, with the crystal's own stacking."], "adsorption_energy_eV": {"r²SCAN+rVV10": -2.34, "rev-vdW-DF2": -1.84, "vdW-DF2": -1.59}, "agreement": "The 3 functionals agree on the sign. They span 0.75 eV, or 32% of r²SCAN+rVV10's value.", "log10_of_the_desorption_rate_per_s": {"about": "Only an estimate, which takes the binding energy for the barrier. Its prefactor of 1e16 per second is assumed, and could be off by two or three powers of ten. Each 0.1 eV of error in the energy is about another, and r²SCAN+rVV10 mostly binds too strongly, so the true rate is probably higher, and may lie outside the range. A reaction may come first.", "150 °C": {"r²SCAN+rVV10": -12, "range_over_the_functionals": [-12, -3]}, "300 °C": {"r²SCAN+rVV10": -5, "range_over_the_functionals": [-5, 2]}}, "in_r²SCAN+rVV10": {"geometry": {"about": "A bond here is a distance within 0.4 Å of the sum of two covalent radii, or 0.3 Å with H.", "binding": "3 of its O are each bonded to 1 Pt of the surface.", "bonds_to_the_surface": {"adsorbate O (which had bonds to 1 Ru) to surface Pt": {"ang": [2.02, 2.02, 2.02], "bond_index_ICOBI": [0.4, 0.4, 0.4]}}, "height_of_its_lowest_O_over_the_outermost_Pt_ang": 2.09, "its_most_changed_bonds_free_and_adsorbed_ang": {"Ru–O": [[1.682, 1.791], [1.682, 1.79], [1.682, 1.79], [1.682, 1.682]]}, "largest_move_in_the_slab_but_for_H_ang": {"Pt": 0.1}, "shortest_distance_to_its_periodic_images_ang": 8.21}, "parts_of_the_energy_eV": {"straining_the_slab": 0.17, "straining_the_adsorbate": 0.78, "joining_the_two_in_those_shapes": -3.29}, "rVV10's_term_within_the_whole_eV": -0.49, "bader_charges_e": {"net_on_the_adsorbate's_atoms": -0.78, "at_its_closest_bonds_before_and_after": {"adsorbate O (which had bonds to 1 Ru)": [-0.61, -0.75], "surface Pt": [-0.05, 0.2]}}, "dipole_of_the_free_adsorbate_debye": 0.0, "work_function_clean_and_covered_eV": [5.82, 6.09], "d_band_centre_of_the_clean_site_from_the_fermi_level_eV": {"Pt": -2.36}, "vibrations": {"about": "Harmonic and unscaled. The slab is fixed. Modes against the surface are rough, and those under 100 cm⁻¹ aren't listed.", "free_per_cm": [987, 986, 986, 966, 363, 363, 363, 336, 336], "adsorbed_per_cm": [943, 714, 713, 679, 444, 443, 405, 252, 251, 136, 135, 126, 114], "change_of_zero_point_energy_on_adsorption_eV": -0.01}, "other_relaxed_structures": [{"binding": "Its Ru is bonded to 1 Pt of the surface; 3 of its O are each bonded to 1 Pt of the surface.", "closest_bonds": ["adsorbate Ru (which had bonds to 4 O) to surface Pt, 2.65 Å", "adsorbate O (which had bonds to 1 Ru) to surface Pt, 1.94 Å"], "energy_from_the_same_zero_eV": -1.9}], "structure": {"about": "In Å, from the slab's nearest atom, with z along the outward normal.", "cell_ang": [[11.102, 0.0, 0.0], [-5.551, 9.615, 0.0], [0.0, 0.0, 24.0]], "adsorbate": ["Ru 1.44 -0.83 2.67", "O 1.43 -0.83 4.35", "O 1.44 -2.50 2.02", "O -0.01 0.00 2.02", "O 2.88 0.00 2.02"], "nearest_atoms_of_the_slab": ["Pt 0.00 0.00 0.00", "Pt 2.87 0.00 0.00", "Pt 1.44 -2.49 0.00", "Pt -1.36 2.40 -0.09", "Pt -2.76 -0.03 -0.09", "Pt 4.23 2.40 -0.09", "Pt 5.63 -0.03 -0.09", "Pt 0.03 -4.86 -0.09", "Pt 2.84 -4.86 -0.09", "Pt 1.44 2.44 -0.10", "Pt -1.39 -2.46 -0.10", "Pt 4.27 -2.46 -0.10"]}}, "as_the_other_functionals_relaxed_it": {"rev-vdW-DF2": {"lattice_longer_by_percent": 0.7, "bond_from_its_O_to_Pt_ang": 2.04}, "vdW-DF2": {"lattice_longer_by_percent": 4.9, "bond_from_its_O_to_Pt_ang": 2.09}}, "orbital_levels_from_the_vacuum_eV": {"about": "An empty level within 1.2 eV of the vacuum is left out.", "r²SCAN+rVV10": {"free_adsorbate": {"highest_filled": -9.23, "lowest_empty": -5.73}}}, "runs_below": "They are those on the slab with its adsorbate, and any that ran out of memory. The references' had like inputs, and are left out with their warnings. The first steps were stopped after six on purpose, which the DFT code can call a failure.", "run_times": ["relaxations with a learned potential, and not DFT (69 atoms): 12 s on one shared H100.", "search for poses with the learned potential PET-MAD-S 1.6.0 and D3 (69 atoms): 855 s on 16 vCPUs (AMD EPYC).", "r²SCAN+rVV10 first steps from several poses in the DFT code, 2 runs (69 atoms): 807 to 2,526 s each on 8 vCPUs (AMD EPYC, Intel Xeon).", "r²SCAN+rVV10 relaxation, 3 runs (69 atoms): 250 to 655 s each on 8 vCPUs (AMD EPYC, Intel Xeon).", "r²SCAN+rVV10 forces at displaced structures, for vibrations, in the DFT code (69 atoms): 8,200 s on 8 vCPUs (Intel Xeon).", "r²SCAN+rVV10 single point (69 atoms): 3,252 s on 16 vCPUs (Intel Xeon).", "r²SCAN+rVV10 single point (69 atoms): 467 s on 8 vCPUs (Intel Xeon).", "rev-vdW-DF2 relaxation (69 atoms): 330 s on 8 vCPUs (Intel Xeon).", "rev-vdW-DF2 single point (69 atoms): 126 s on 8 vCPUs (AMD EPYC).", "vdW-DF2 relaxation (69 atoms): 887 s on 8 vCPUs (Intel Xeon).", "vdW-DF2 single point (69 atoms): 179 s on 8 vCPUs (AMD EPYC)."]}